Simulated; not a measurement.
{"formula": "Zr3O3N2", "space_group": "Cm", "property": "elastic stiffness", "method": {"name": "r²SCAN, from the stresses under strains of about 1% with the atoms relaxed, at 0 K", "program": "dft", "known_error": "In our tests of r²SCAN on semiconductors and insulators without moments, the bulk modulus was typically 6% from the measured one (167 crystals), and the shear modulus 4%, mostly too high (57)."}, "notes": ["The constants are the independent ones, in Voigt's notation, with x along a and y in the plane of a and b.", "The first three moduli are a polycrystal's, as Hill's means of Reuss's and Voigt's bounds, and they give the sound speeds and the Debye temperature. The hydrostatic bulk modulus is a single crystal's, in the limit of zero pressure. The minimum conductivity is Cahill's estimate of what vibrations alone would carry in the same solid fully disordered, at high temperature, and isn't the crystal's.", "An elastically stable crystal can still have unstable vibrations.", "The remaining notes are on the crystal's structure and ground state.", "The gap in r²SCAN is typically 20 to 30% too narrow, by our tests."], "caution": "The crystal's structure or ground state is in some doubt; see the notes after the results.", "values": {"bulk_modulus_GPa": 184, "shear_modulus_GPa": 72.6, "young_modulus_GPa": 193, "poisson_ratio": 0.33, "elastically_stable": true, "elastic_constants_GPa": {"C11": 322, "C12": 148, "C13": 96.7, "C22": 296, "C23": 124, "C33": 304, "C44": 97.0, "C55": 80.5, "C66": 33.1, "C15": 4.3, "C25": -0.4, "C35": -5.9, "C46": -0.3}, "density_g_per_cm3": 5.06, "hydrostatic_bulk_modulus_GPa": 184, "bulk_modulus_bounds_GPa": [184, 184], "shear_modulus_bounds_GPa": [66.3, 79.0], "universal_anisotropy_index": 0.97, "bulk_over_shear_modulus": 2.53, "young_moduli_along_x_y_z_GPa": [243, 205, 247], "linear_compressibilities_along_x_y_z_per_TPa": [1.73, 1.65, 2.07], "longitudinal_sound_speed_km_per_s": 7.45, "transverse_sound_speed_km_per_s": 3.79, "mean_sound_speed_km_per_s": 4.25, "debye_temperature_K": 520, "minimum_lattice_thermal_conductivity_W_per_m_K": 1.4}, "structure": {"cell": {"a": 10.695, "b": 4.01, "c": 10.71, "beta": 90.59}, "sites": [["Zr", "2a", 0, 0, 0], ["Zr", "2a", 0.0063, 0, 0.3839], ["Zr", "2a", 0.045, 0, 0.6924], ["Zr", "2a", 0.6716, 0, 0.193], ["Zr", "2a", 0.7194, 0, 0.5], ["Zr", "2a", 0.7266, 0, 0.8834], ["O", "2a", 0.1098, 0, 0.1952], ["O", "2a", 0.171, 0, 0.8634], ["O", "2a", 0.6166, 0, 0.7005], ["O", "2a", 0.8183, 0, 0.3289], ["O", "2a", 0.8206, 0, 0.0631], ["O", "2a", 0.9075, 0, 0.5561], ["N", "2a", 0.1601, 0, 0.5226], ["N", "2a", 0.565, 0, 0.3633], ["N", "2a", 0.5686, 0, 0.0188], ["N", "2a", 0.9092, 0, 0.8292]], "relaxed_in": "r²SCAN", "starting_structure": "a calculated one from the Materials Project"}, "ground_state": {"method": "r²SCAN", "program": "dft", "energy_above_hull_meV_per_atom": 37, "magnetic_order": "none"}, "notes_on_the_results": {"notes": ["The remaining notes are on the crystal's structure and ground state.", "Another structure of this formula, one from the Materials Project in space group Cm too but with its atoms arranged differently, lies 34 meV per atom below the crystal."]}, "run_times": {"this_property": ["r²SCAN relaxation in a fixed cell for the elastic constants, 9 runs (16 atoms, 80 k-points): from 16 s (3 steps) to 39 s (6 steps) on 16 vCPUs (AMD EPYC), summing to 3.9 min."]}}